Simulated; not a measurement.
{"material": "amorphous Zr₃₇La₃₆Hf₂₇ oxynitride with 10% N", "nominal_atomic_percent": {"Hf": 9.88, "La": 13.17, "N": 6.34, "O": 57.07, "Zr": 13.54}, "how_its_cells_were_made": "The learned potential PET-MAD-S 1.6 cooled 6 melts of about 101 atoms (starting temperature 4300 to 4500 K) at 95 to 290 K/ps, with its pressure corrected to DFT's, to 45% of their starting temperature, and then to 300 K in a few ps. VASP, in r²SCAN+rVV10 without spin, then relaxed each glass's atoms and volume at 0 K. Springs kept the hot anions from pairing. So fast a quench leaves more disorder than a real glass has, and the composition may really crystallise or unmix.", "cell": "Number 5 of 5. One cell's values scatter about the glass's.", "atoms_in_the_cell": {"Hf": 10, "La": 13, "N": 7, "O": 57, "Zr": 14}, "structure": {"method": "A learned potential's quench, last relaxed in r²SCAN+rVV10 by our DFT code.", "cubic_cell_side_angstrom": 11.392, "positions_angstrom": {"Hf": [[4.83, 1.43, 3.55], [1.63, 9.68, 7.1], [3.02, 3.84, 5.56], [1.97, 10.45, 2.0], [7.4, 11.13, 3.37], [8.22, 3.08, 3.72], [5.13, 8.85, 3.45], [1.17, 0.48, 10.56], [4.67, 6.67, 11.13], [10.66, 7.31, 6.66]], "La": [[1.84, 7.54, 4.01], [10.53, 10.31, 4.91], [5.86, 4.64, 8.64], [10.51, 1.41, 1.74], [11.24, 4.72, 4.24], [0.25, 2.26, 7.54], [4.08, 1.53, 8.37], [8.19, 7.09, 11.29], [10.17, 9.84, 9.21], [8.2, 7.24, 3.96], [0.7, 6.52, 0.34], [6.76, 2.36, 0.69], [3.1, 3.39, 0.43]], "N": [[2.77, 10.74, 0.11], [10.69, 5.22, 6.85], [5.84, 6.87, 3.74], [3.93, 5.27, 7.1], [0.94, 5.31, 9.47], [6.67, 1.74, 4.43], [5.43, 10.6, 4.52]], "O": [[4.62, 10.83, 9.37], [1.31, 2.7, 4.92], [3.08, 11.24, 6.65], [1.86, 5.46, 5.28], [9.82, 7.32, 8.6], [10.94, 9.39, 7.08], [2.16, 3.48, 7.37], [4.62, 3.0, 2.25], [4.91, 8.93, 11.12], [6.26, 6.31, 0.96], [9.7, 3.3, 8.53], [6.98, 9.22, 2.76], [0.51, 0.33, 6.32], [8.34, 11.08, 5.19], [4.31, 4.79, 10.37], [2.03, 1.5, 9.09], [1.18, 2.0, 0.47], [0.08, 10.81, 0.67], [3.37, 8.96, 7.87], [9.37, 10.48, 2.73], [10.31, 8.47, 11.1], [2.77, 7.43, 10.6], [8.22, 1.43, 2.45], [0.79, 8.72, 2.17], [6.99, 3.1, 7.1], [6.72, 6.05, 6.59], [10.08, 3.22, 3.03], [3.09, 0.4, 3.1], [1.29, 10.06, 9.2], [6.22, 8.97, 7.44], [1.31, 7.52, 7.01], [6.85, 0.0, 10.74], [0.59, 0.14, 3.37], [6.15, 6.78, 9.61], [3.37, 9.05, 2.52], [9.13, 2.52, 5.74], [1.62, 9.7, 5.04], [8.62, 4.93, 4.71], [3.77, 1.95, 5.22], [5.75, 0.35, 1.95], [4.17, 8.23, 5.28], [5.85, 0.27, 7.26], [4.5, 1.66, 11.0], [10.75, 0.8, 9.52], [8.68, 7.88, 6.25], [9.04, 2.05, 0.02], [7.12, 4.12, 2.42], [8.18, 5.43, 8.47], [3.75, 5.68, 1.41], [9.93, 5.62, 11.06], [0.9, 5.8, 2.46], [7.92, 8.95, 9.45], [10.84, 7.54, 4.65], [8.3, 0.23, 8.26], [9.29, 7.54, 1.97], [4.51, 4.71, 4.46], [6.96, 2.79, 9.81]], "Zr": [[8.62, 4.36, 6.68], [10.32, 5.27, 9.13], [5.36, 5.22, 2.57], [3.17, 9.25, 9.89], [6.68, 10.49, 8.93], [7.43, 1.26, 6.24], [8.73, 1.85, 9.53], [7.64, 7.46, 7.96], [1.98, 0.72, 4.88], [10.37, 9.2, 1.55], [5.0, 6.34, 5.66], [4.77, 10.0, 6.37], [4.92, 11.08, 0.15], [1.92, 5.61, 7.69]]}}, "density": {"method": "The volume that VASP's r²SCAN+rVV10 gave after the learned potential's quench.", "known_error": "It was 4% from the measured density (root mean square) in 45 oxide glasses and dense films.", "g_per_cm3": 6.6}, "thermal_conductivity": {"method": "Calculated by the harmonic theory of Allen and Feldman, in r²SCAN+rVV10 without spin, by our plane-wave PAW DFT code. That relaxed the cell's atoms again at its volume, to 0.003 eV/Å, and found its force constants by perturbation theory, at 500 eV and Γ. They were interpolated to 4×4×4 wavevectors, with the long-ranged forces of the Born charges. A mode's diffusivity sums its couplings to the others by the heat flux, and we gave that sum's delta function a Gaussian's standard deviation of 0.98 meV, which is four spacings of the lower half of the modes. The modes have Bose–Einstein statistics, and the structure is frozen at every temperature. Anharmonicity, the long free paths of sound waves, any electrons' heat and a film's interfaces are left out.", "known_error": "It usually reads low, and it failed its check on films. For about 55 bulk oxide glasses at room temperature, it gave a median 0.8 of the measured value, and 0.65 to 1.1 for eight in ten. About a quarter of those were measured as diffusivities, which we multiplied by our own heat capacities. For 19 oxide and nitride films the median was 0.8 too, but that range was 0.5 to 1.6, and it predicted the changes between one laboratory's films no better than assuming none. In–Zn and In–Ga–Zn oxides read 0.45 to 0.75, and no oxide of Hf or Zr could be checked. Other temperatures are nearly unchecked, and the cold values can be much lower still, as Si₃N₄'s was at 100 K.", "at_300_k_w_per_m_k": 0.751, "along_x_y_and_z_at_300_k_w_per_m_k": [0.765, 0.763, 0.726], "by_temperature_w_per_m_k": {"100 K": 0.399, "150 K": 0.537, "200 K": 0.636, "250 K": 0.704, "300 K": 0.751, "400 K": 0.809, "500 K": 0.84, "600 K": 0.858}}, "dielectric_response": {"method": "Perturbation theory in r²SCAN+rVV10 by our DFT code, on a shifted 2×2×2 mesh, with the ions' part from the harmonic modes at Γ. One soft mode can dominate that part in a cell.", "known_error": "These weren't themselves checked against measurements. In 356 oxide cells both constants were a median 2% above those of a method in VASP, whose static constant erred by about 25% against measured oxides. That one was 1.6 to 1.8 times too high for five of nine films with much La or Zr, and only 0.4 to 0.6 of the four highest measured constants, those of Nb₂O₅, SrTa₂O₆, LaLuO₃ and a bismuth borate.", "electronic_dielectric_constant": 4.58, "static_dielectric_constant": 23.2, "mean_born_charges_e": {"Hf": 4.72, "La": 4.26, "N": -3.23, "O": -2.59, "Zr": 4.83}}, "notes_on_the_results": {"remarks": ["1 of the 6 melts showed Bragg peaks at first, and ended amorphous only when cooled again, faster.", "One melt gave no relaxation. The relaxation stalled."]}, "run_times": ["r²SCAN+rVV10 relaxation, perturbation theory with a field and Allen–Feldman sums in our DFT code (101 atoms): 817 s on 16 vCPUs (AMD EPYC)."]}